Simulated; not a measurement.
{"title": "Oxidant's insertion, on α-cristobalite SiO₂(101) with 4.9 single silanols per nm²: first AlEt₃ monomer binds at O–H and loses Et as C₂H₆; and in this step H₂O₂ puts one oxygen into the grafted atom's bond to Et", "sort": "oxidant's insertion", "process": "Steps of this sort occur in a co-reactant's half-cycle of atomic layer deposition. These molecules and this surface are one of many combinations that were calculated for comparison, and need not be a working process.", "equation": "O–AlEt₂* + H₂O₂ → O–AlEt(OEt)* + H₂O", "notation": "A star marks what is bound to the surface. The atoms before a grafted atom count the surface's hydrogens that its ligands have taken, and it may be bonded to more. Et is ethyl.", "surface": "α-cristobalite SiO₂(101) with 4.9 single silanols per nm², carrying the product of O–H* + AlEt₃ → O–AlEt₂* + C₂H₆. Its Al atom is bonded to one O and one OH of the face's own", "molecules": ["AlEt₃, triethylaluminium", "H₂O₂, hydrogen peroxide"], "series": [{"series": "on several surfaces: first AlEt₃ monomer binds at X–H and loses Et as C₂H₆; and in this step H₂O₂ puts one oxygen into the grafted atom's bond to Et", "what_changes": "the surface", "here": "α-cristobalite SiO₂(101) with 4.9 single silanols per nm²"}, {"series": "on α-cristobalite SiO₂(101) with 4.9 single silanols per nm²: first MEt₃ binds at O–H and loses Et as C₂H₆; and in this step H₂O₂ puts one oxygen into the grafted atom's bond to Et", "what_changes": "the central atom M", "here": "Al"}, {"series": "on α-cristobalite SiO₂(101) with 4.9 single silanols per nm²: first AlL₃ binds at O–H and loses L as HL; and in this step H₂O₂ puts one oxygen into the grafted atom's bond to L", "what_changes": "the ligand L", "here": "Et"}, {"series": "on α-cristobalite SiO₂(101) with 4.9 single silanols per nm²: first AlEt₃ monomer binds at O–H and loses Et as C₂H₆; and in this step a molecule puts one oxygen into the grafted atom's bond to Et", "what_changes": "the molecule", "here": "H₂O₂"}], "method": {"slab": "The slab was cut from the bulk crystal, with two sheets of tetrahedra. Its lowest layers are held at the bulk's places, and their cut bonds are capped with H. Its top was annealed with the learned potential PET-MAD-S 1.6, and r²SCAN+rVV10 then chose among several forms. The cell has r²SCAN+rVV10's own lattice constants. For this record DFT relaxed all but the 40 held atoms of the slab's 126 (AlSi₃₂C₄H₂₅O₆₄), in a periodic cell of 12.86 by 12.86 Å at 99° (1.63 nm²) that is 25 Å high. Any DFT that went into making the slab beforehand, as for its lattice constants, was done in our DFT code, another plane-wave PAW code.", "dft": "Plane-wave PAW DFT in VASP 6.6.1, with a cutoff of 500 eV, the Γ point alone, Gaussian smearing of 0.01 eV and a dipole correction. Each gas is one molecule in a box, at the same cutoff. The PAW datasets are VASP's Al, C_GW_new, H_GW, O_GW_new and Si, whose projectors are applied in real space on slabs. Structures were converged on r²SCAN+rVV10's own forces, to 0.03 eV/Å unless a doubt says otherwise, by our optimiser, in which a learned potential only chooses the next point. Each energy is then a single point from a fresh start, with its total moment held at a whole number. Where a closed shell on a slab had orbitals that polarise easily, or a narrow gap, a start with opposed moments was tried too, and a triplet if that won, if the gap was narrow or, in r²SCAN+rVV10, if one atom had filled and empty levels close together. A molecule with a small gap was tried at other total moments. Other methods began from r²SCAN+rVV10's moments, and on a slab kept an open shell's total. The lowest state is given, and that search can miss a lower one. The values in HSE06-D3(BJ), rev-vdW-DF2 and RPBE are such single points on r²SCAN+rVV10's structures, and not those methods' own minima or saddles. RPBE has no dispersion term, so can put a state that dispersion binds, as it does a large adsorbed molecule, far too high. Short launches in RPBE start each run, seed its spins, and print the charges of r²SCAN+rVV10's orbitals, which they then hold still. Their energies and forces, of which VASP can warn, aren't used.", "search": "Paths were searched with the potential PET-MAD (PET-MAD-S 1.6, learned from r²SCAN without spin), with D3(BJ) added. From 2 choices of reacting atoms it relaxed 224 poses with the bonds half made, tried to climb from 36 of them to saddles, and drove the bonds from 52 other starts, and found 2 paths, repeats included. A second learned potential made 183 further searches for saddles and relaxed 200 poses of the adsorbed gas. The path that is given began as the second potential's proposal. 3 of the lowest paths were then tried in DFT. The record gives one that runs downhill from the gas if there is one, and otherwise the lowest, preferring those without side reactions. Each saddle has a negative curvature in DFT, and was followed down on both sides. A lower path, or another reaction altogether, may exist. Any barrier between the gas and the path's start wasn't searched for in DFT.", "clusters": "A value “on a cluster” is the slab's in HSE06-D3(BJ), plus the named method's less HSE06-D3(BJ)'s on C3H15AlO4Si, which is cut from each structure around the reacting atoms, with H on its 5 cut bonds. A gas is its own cluster. Those runs are PySCF's, all-electron and scalar-relativistic (X2C), with density fitting and no counterpoise correction. The functionals are in x2c-TZVPPall with added diffuse functions, and the VV10 and rVV10 terms are evaluated on densities that were converged without them. CCSD(T) is on restricted Hartree–Fock orbitals in x2c-TZVPPall, with a frozen core, and without the empty natural orbitals that MP2 and HSE06 hardly fill. MP2 adds those orbitals and the step to x2c-QZVPPall with diffuse functions, without extrapolating. Whatever the cluster leaves out, such as most of a molecule's binding by dispersion, stays the hybrid's. As a test of the cut, the change from r²SCAN+rVV10 to HSE06-D3(BJ) in the reaction energy differs by 0.01 eV between cluster and slab, or 0% of that value. In six other cases, ωB97M-V's values on a cluster lay a mean 0.07 eV (6%) from its values on the whole slab in our DFT code, mostly binding more, and 0.19 eV (25%) for one adsorption.", "zero_point_terms": "They are harmonic, from the vibrations of 18 atoms at and around the reacting bonds, with all the others held. Each is for r²SCAN+rVV10's own states, and needn't suit a method whose value is between others. DFT's are from central differences of 0.03 Å, which soften the turning of an X–H, so that a free H₂'s or HF's reads up to about 200i cm⁻¹. "}, "known_errors": ["This sort of step hasn't been checked against measurements. Where 17 of our saddles' energies from the gas were set against experiments, mostly for small molecules on silicon and metals, r²SCAN+rVV10 was off by 0.38 eV on average (70% of their mean size), and too low in 16. On the same structures the error was 0.30 eV (55%) in rev-vdW-DF2, 0.28 eV (51%) in RPBE. These checks, and any counts of repeated searches, are from calculations in our DFT code, another code. On our DFT code's structures for 81 cases, VASP's barriers and energies differed from that code's by a mean 0.016 eV in r²SCAN+rVV10 (1.4% of their mean size), by 0.009 eV or less in HSE06-D3(BJ) and RPBE (under 1%), and by 0.031 eV in rev-vdW-DF2 (3%). In the 38 quickest of 64 cases that were repeated whole, r²SCAN+rVV10's values differed by a median 0.013 eV (1%). But three of those searches ended with another path or site, and had values up to fourfold, or 1.5 eV, apart.", "In 97 random steps of this kind, searched with one potential, a second search with twice the tries found a path more than 0.1 eV lower, or one with no barrier, in 16, where barriers averaged 0.9 eV. Three slower ones hadn't ended, and neither search can find a mechanism that wasn't among its routes.", "In our DFT code, a finer k-mesh moved barriers and reaction energies by under 0.01 eV on average (under 1%), and by 0.17 eV at most.", "Energies are electronic ones, extrapolated to no smearing, with no zero-point, thermal or entropy terms and no spin–orbit coupling. They hold for this slab and coverage, and the slab's size wasn't varied for this case."], "doubts": ["Some of these results are doubtful; see the notes after them."], "reacting_bonds": {"site_and_mechanism": "with the oxygen entering the bond", "bonds_to_form": ["Al112–O127", "C114–O127", "H129–O128"], "bonds_to_break": ["Al112–C114", "O127–O128", "O127–H129"]}, "outcome": "Two saddles were found on the path. The path's largest rise is from intermediate 1 to saddle 2.", "values": [{"quantity": "barrier", "definition": "The energy of saddle 1 less that of the adsorbed complex. The path itself starts 0.31 eV above the latter, and no barrier between those two was calculated. The barrier leaves out saddle 2, since the gas's O–O bond has already parted in intermediate 1, which lies 5.5 eV below the reactants in r²SCAN+rVV10.", "eV": {"r²SCAN+rVV10": 0.46, "CCSD(T) on a cluster": null, "HSE06-D3(BJ)": 0.88, "rev-vdW-DF2": 0.29, "RPBE": 0.19, "ωB97M-V on a cluster": null}, "agreement": "The slab's 3 methods with dispersion span 0.59 eV, or 128% of r²SCAN+rVV10's value.", "zero_point_term_to_add_eV": {"r²SCAN+rVV10": -0.09}}, {"quantity": "saddle's energy from the gas", "definition": "The energy of saddle 1 less that of the reactants apart. It's negative where the saddle lies below the gas's level.", "eV": {"r²SCAN+rVV10": -0.48, "CCSD(T) on a cluster": null, "HSE06-D3(BJ)": -0.01, "rev-vdW-DF2": -0.58, "RPBE": -0.31, "ωB97M-V on a cluster": null}, "agreement": "The slab's 3 methods with dispersion agree on the sign, and span 0.57 eV, or 119% of r²SCAN+rVV10's value. RPBE, without dispersion, has the same sign as r²SCAN+rVV10.", "zero_point_term_to_add_eV": {"r²SCAN+rVV10": -0.01}}, {"quantity": "reverse barrier, out of an earlier well", "definition": "The energy of saddle 1 less that of intermediate 1. It's the largest such rise on the way back from the path's end. Intermediate 1 comes before the step's own change is complete, and from the path's end back to it the largest rise is only 0.75 eV in r²SCAN+rVV10.", "eV": {"r²SCAN+rVV10": 5.01, "CCSD(T) on a cluster": null, "HSE06-D3(BJ)": 5.35, "rev-vdW-DF2": 4.63, "RPBE": 4.4, "ωB97M-V on a cluster": null}, "agreement": "The slab's 3 methods with dispersion span 0.72 eV, or 14% of r²SCAN+rVV10's value.", "zero_point_term_to_add_eV": {"r²SCAN+rVV10": -0.16}}, {"quantity": "largest rise"}, {"quantity": "adsorption energy", "definition": "The energy of the adsorbed complex less that of the reactants apart. It's negative where the gas binds. The value includes a change of the surface's own, in which O104–Al112 parted. Only places near the reacting sites were searched.", "eV": {"r²SCAN+rVV10": -0.94, "CCSD(T) on a cluster": null, "HSE06-D3(BJ)": -0.89, "rev-vdW-DF2": -0.87, "RPBE": -0.49, "ωB97M-V on a cluster": null}, "agreement": "The slab's 3 methods with dispersion agree on the sign, and span 0.07 eV, or 7% of r²SCAN+rVV10's value. RPBE, without dispersion, has the same sign as r²SCAN+rVV10.", "zero_point_term_to_add_eV": {"r²SCAN+rVV10": 0.08}}, {"quantity": "reaction energy", "definition": "The energy of the products apart less that of the reactants apart. It's negative where the step releases energy. The surface after was relaxed from this path's end, and may not be in its lowest form.", "eV": {"r²SCAN+rVV10": -4.65, "CCSD(T) on a cluster": -4.71, "HSE06-D3(BJ)": -4.56, "rev-vdW-DF2": -4.47, "RPBE": -4.19, "ωB97M-V on a cluster": -4.64}, "agreement": "The slab's 3 methods with dispersion agree on the sign, and span 0.18 eV, or 4% of r²SCAN+rVV10's value. RPBE, without dispersion, has the same sign as r²SCAN+rVV10.", "zero_point_term_to_add_eV": {"r²SCAN+rVV10": 0.03}}, {"quantity": "reaction energy to the lowest product found", "definition": "The same equation's energy, to the lowest product of a separate search over sites and conformers, which a learned potential proposed and DFT relaxed. No path to that product was calculated. This case's series take this value. Its route or site, before it relaxed: with the oxygen entering the bond. In it Al112 is bonded to O98, O127, C121 and O104; C114 is bonded to H119, H118, O127 and C113; O127 is bonded to C114 and Al112.", "eV": {"r²SCAN+rVV10": -4.7, "HSE06-D3(BJ)": -4.64, "rev-vdW-DF2": -4.53, "RPBE": -4.24}, "agreement": "The slab's 3 methods with dispersion agree on the sign, and span 0.17 eV, or 4% of r²SCAN+rVV10's value. RPBE, without dispersion, has the same sign as r²SCAN+rVV10."}, {"quantity": "reaction energy before anything leaves", "definition": "The energy of the path's end less that of the reactants apart.", "eV": {"r²SCAN+rVV10": -5.2, "CCSD(T) on a cluster": -5.19, "HSE06-D3(BJ)": -5.07, "rev-vdW-DF2": -4.95, "RPBE": -4.49, "ωB97M-V on a cluster": -5.14}, "agreement": "The slab's 3 methods with dispersion agree on the sign, and span 0.25 eV, or 5% of r²SCAN+rVV10's value. RPBE, without dispersion, has the same sign as r²SCAN+rVV10.", "zero_point_term_to_add_eV": {"r²SCAN+rVV10": 0.13}}, {"quantity": "desorption energy of what leaves", "definition": "The energy of the products apart less that of the path's end. It includes the surface's relaxation afterwards, and no barrier to it was searched for.", "eV": {"r²SCAN+rVV10": 0.56, "CCSD(T) on a cluster": 0.48, "HSE06-D3(BJ)": 0.51, "rev-vdW-DF2": 0.48, "RPBE": 0.29, "ωB97M-V on a cluster": 0.5}, "agreement": "The slab's 3 methods with dispersion agree on the sign, and span 0.08 eV, or 14% of r²SCAN+rVV10's value. RPBE, without dispersion, has the same sign as r²SCAN+rVV10.", "zero_point_term_to_add_eV": {"r²SCAN+rVV10": -0.1}}], "rate_constants": {"about": "log₁₀ of rates in s⁻¹ over one saddle at one site, by harmonic transition-state theory. Each takes its method's energies, and r²SCAN+rVV10's quantum vibrations of the atoms that the zero-point terms cover, with those under 50 cm⁻¹ raised to that. The spread is that of the methods with dispersion. It isn't the whole error, since tunnelling, other paths, anharmonic motion and the other atoms' entropy are left out. None is given where a barrier is too low for the theory, or from a molecule that the method binds by under 3kT. They haven't been checked against measurements, and aren't rates of growth or etching.", "tables": [{"of": "From the gas over saddle 1. It's for a free site and an ideal gas at 1 Torr, and holds while adsorbed molecules mostly desorb again. None is given where they would mostly fill the site.", "rates": [{"celsius": 100, "log10_per_second": {"r²SCAN+rVV10": null, "HSE06-D3(BJ)": 1.5, "rev-vdW-DF2": null, "RPBE": null}}, {"celsius": 200, "log10_per_second": {"r²SCAN+rVV10": null, "HSE06-D3(BJ)": 1.5, "rev-vdW-DF2": null, "RPBE": 4.7}}, {"celsius": 300, "log10_per_second": {"r²SCAN+rVV10": null, "HSE06-D3(BJ)": 1.6, "rev-vdW-DF2": null, "RPBE": 4.2}}, {"celsius": 400, "log10_per_second": {"r²SCAN+rVV10": null, "HSE06-D3(BJ)": 1.6, "rev-vdW-DF2": null, "RPBE": 3.9}}]}, {"of": "From the adsorbed complex over saddle 1. The molecule can desorb instead, so this doesn't rank gases by how readily they react. Another stretch of the step rises by more than this barrier, so the whole step can be slower.", "rates": [{"celsius": 100, "log10_per_second": {"r²SCAN+rVV10": 8.3, "HSE06-D3(BJ)": 2.6, "rev-vdW-DF2": 10.6, "RPBE": 12.0}, "spread_in_decades": 8.0}, {"celsius": 200, "log10_per_second": {"r²SCAN+rVV10": 9.5, "HSE06-D3(BJ)": 5.0, "rev-vdW-DF2": 11.3, "RPBE": null}, "spread_in_decades": 6.3}, {"celsius": 300, "log10_per_second": {"r²SCAN+rVV10": 10.3, "HSE06-D3(BJ)": 6.6, "rev-vdW-DF2": 11.8, "RPBE": null}, "spread_in_decades": 5.2}, {"celsius": 400, "log10_per_second": {"r²SCAN+rVV10": 10.9, "HSE06-D3(BJ)": 7.7, "rev-vdW-DF2": 12.2, "RPBE": null}, "spread_in_decades": 4.5}]}, {"of": "Backwards from intermediate 1 over saddle 1.", "rates": [{"celsius": 100, "log10_per_second": {"r²SCAN+rVV10": -52.2, "HSE06-D3(BJ)": -56.8, "rev-vdW-DF2": -47.0, "RPBE": -43.9}, "spread_in_decades": 9.8}, {"celsius": 200, "log10_per_second": {"r²SCAN+rVV10": -38.2, "HSE06-D3(BJ)": -41.8, "rev-vdW-DF2": -34.1, "RPBE": -31.7}, "spread_in_decades": 7.7}, {"celsius": 300, "log10_per_second": {"r²SCAN+rVV10": -29.1, "HSE06-D3(BJ)": -32.1, "rev-vdW-DF2": -25.7, "RPBE": -23.7}, "spread_in_decades": 6.4}, {"celsius": 400, "log10_per_second": {"r²SCAN+rVV10": -22.6, "HSE06-D3(BJ)": -25.2, "rev-vdW-DF2": -19.8, "RPBE": -18.1}, "spread_in_decades": 5.4}]}]}, "notes": ["CCSD(T) on a cluster gave no energy for saddle 1 and the adsorbed complex. A closed shell or a doublet on the cluster can't stand for the slab's spin.", "ωB97M-V on a cluster gave no energy for saddle 1 and the adsorbed complex. A closed shell or a doublet on the cluster can't stand for the slab's spin.", "HSE06-D3(BJ)'s exact exchange is on VASP's coarser grid (PRECFOCK = Fast). "], "states": {"about": "All of these are r²SCAN+rVV10's, unless a key names another method. An atom's number is its place in the cell, and a bonded neighbour is any atom within about 1.3 times the sum of the covalent radii, which at a saddle can be a mere contact. Energies count from the surface before the step, with any arriving gas far away. An imaginary wavenumber is from DFT's curvature along a direction that the optimiser's model gave, so its size is roughly a lower limit. Stiff vibrations are the harmonic ones above 1300 cm⁻¹, of the atoms around the reacting bonds alone. An atom's moment is that within its Voronoi cell. A slab's gap and edges are those of the whole thin slab at its k-points, surface states and underside included, so they aren't the material's own. Where a molecule has no bound empty level, its LUMO is a state of its box. The dipole is the whole cell's, and is positive where its positive end is on top. Bader's charges are from VASP's smooth valence density, in basins that critic2 found, and in tests lay up to 0.23 e from those of our DFT code (about 6% of Si's, and 10% of H's). ", "in_order": [{"state": "the surface before the step", "is": "a minimum", "lengths_Å": {"Al112–C114": 1.97}, "bonded_neighbours_Å": {"Al112": "O98 1.75, O104 2.01, C121 1.96, C114 1.97", "C114": "H118 1.10, H119 1.10, C113 1.54, Al112 1.97"}, "bader_charges_e": {"Al112": 2.36, "C114": -0.59}, "gap_eV": {"r²SCAN+rVV10": 4.27, "HSE06-D3(BJ)": 5.11}, "band_edges_from_the_vacuum_eV": {"r²SCAN+rVV10": {"highest_filled": -5.91, "lowest_empty": -1.64}, "HSE06-D3(BJ)": {"highest_filled": -6.53, "lowest_empty": -1.42}}, "dipole_e_Å": -0.14}, {"state": "the arriving gas", "is": "a molecule of H₂O₂", "lengths_Å": {"H129–O128": 1.88, "O127–O128": 1.45, "O127–H129": 0.97}, "stiff_vibrations_per_cm": [1327, 1430, 3727, 3729], "bonded_neighbours_Å": {"O127": "H129 0.97, O128 1.45", "O128": "H130 0.97, O127 1.45", "H129": "O127 0.97"}, "bader_charges_e": {"O127": -0.61, "O128": -0.62, "H129": 0.61}, "homo_lumo_gap_eV": {"r²SCAN+rVV10": 5.93, "HSE06-D3(BJ)": 7.35}}, {"state": "the adsorbed complex", "is": "a minimum off the path, the lowest that was found with the gas whole, which may lie at another site", "energy_eV": -0.94, "lengths_Å": {"H129–O128": 1.94, "O127–O128": 1.46, "O127–H129": 1.0, "O127–Al112": 1.92, "H129–O104": 1.62}, "bonded_neighbours_Å": {"O104": "H108 0.97, Si81 1.65", "Al112": "O98 1.75, O127 1.92, C121 1.96, C114 1.97", "O127": "H129 1.00, O128 1.46, Al112 1.92", "O128": "H130 0.99, O127 1.46", "H129": "O127 1.00"}, "bader_charges_e": {"O104": -1.48, "Al112": 2.35, "O127": -0.82, "O128": -0.62, "H129": 0.68, "sum over the atoms from the gas": -0.07}, "gap_eV": {"r²SCAN+rVV10": 3.97, "HSE06-D3(BJ)": 4.99}, "dipole_e_Å": -0.16, "other_bonds_since_the_reactants": "O104–Al112 parted"}, {"state": "the path's start", "is": "a minimum", "energy_eV": -0.63, "lengths_Å": {"Al112–O127": 1.97, "C114–O127": 2.92, "H129–O128": 1.98, "Al112–C114": 1.98, "O127–O128": 1.47, "O127–H129": 1.0}, "other_bonds_since_the_reactants": "O104–Al112 parted"}, {"state": "saddle 1", "is": "a saddle", "energy_eV": -0.48, "lengths_Å": {"Al112–O127": 1.81, "C114–O127": 2.49, "H129–O128": 2.12, "Al112–C114": 2.09, "O127–O128": 1.76, "O127–H129": 1.0}, "angles_deg": {"C114–Al112–O127": 79, "O128–O127–Al112": 116, "H129–O127–Al112": 112, "Al112–C114–O127": 46, "O128–O127–C114": 171, "H129–O127–C114": 88, "O127–O128–H129": 28, "O127–H129–O128": 55}, "bonded_neighbours_Å": {"Al112": "O98 1.71, O127 1.81, C121 1.95, C114 2.09", "C114": "H118 1.09, H119 1.10, C113 1.52, Al112 2.09", "O127": "H129 1.00, Al112 1.81", "O128": "H130 0.97", "H129": "O127 1.00"}, "bader_charges_e": {"Al112": 2.37, "C114": -0.37, "O127": -0.99, "O128": -0.81, "H129": 0.71}, "moments_muB": {"cell": 0.0, "O128": 0.27, "C114": -0.21}, "gap_eV": {"r²SCAN+rVV10": 1.63, "HSE06-D3(BJ)": 2.41}, "dipole_e_Å": 0.49, "other_bonds_since_the_reactants": "O104–Al112 parted"}, {"state": "intermediate 1", "is": "a minimum", "energy_eV": -5.49, "lengths_Å": {"Al112–O127": 1.89, "C114–O127": 1.47, "H129–O128": 2.72, "Al112–C114": 3.0, "O127–O128": 2.73, "O127–H129": 1.0}, "bonded_neighbours_Å": {"Al112": "O98 1.73, O128 1.77, O127 1.89, C121 1.95", "C114": "H119 1.09, H118 1.09, O127 1.47, C113 1.50", "O127": "H129 1.00, C114 1.47, Al112 1.89", "O128": "H130 0.96, Al112 1.77", "H129": "O127 1.00"}, "bader_charges_e": {"Al112": 2.42, "C114": 0.39, "O127": -1.33, "O128": -1.45, "H129": 0.71}, "gap_eV": {"r²SCAN+rVV10": 4.97, "HSE06-D3(BJ)": 5.78}, "dipole_e_Å": 0.38, "other_bonds_since_the_reactants": "Al112–O128 formed, and O104–Al112 parted"}, {"state": "saddle 2", "is": "a saddle", "energy_eV": -4.45, "lengths_Å": {"Al112–O127": 1.78, "C114–O127": 1.44, "H129–O128": 1.12, "Al112–C114": 2.93, "O127–O128": 2.31, "O127–H129": 1.37}, "angles_deg": {"C114–Al112–O127": 22, "O128–O127–Al112": 56, "H129–O127–Al112": 76, "Al112–C114–O127": 27, "O128–O127–C114": 142, "H129–O127–C114": 130, "O127–O128–H129": 24, "O127–H129–O128": 136}, "imaginary_wavenumber_per_cm": 501, "bonded_neighbours_Å": {"Al112": "O98 1.71, O127 1.78, O128 1.98, C121 1.94, H129 1.96", "C114": "H118 1.09, H119 1.09, O127 1.44, C113 1.51", "O127": "C114 1.44, Al112 1.78", "O128": "H130 0.97, H129 1.12, Al112 1.98", "H129": "O128 1.12, Al112 1.96"}, "bader_charges_e": {"Al112": 2.4, "C114": 0.48, "O127": -1.33, "O128": -1.37, "H129": 0.65}, "gap_eV": {"r²SCAN+rVV10": 5.16, "HSE06-D3(BJ)": 5.89}, "dipole_e_Å": 0.37, "other_bonds_since_the_reactants": "Al112–O128 formed, and O104–Al112 parted"}, {"state": "the path's end", "is": "a minimum", "energy_eV": -5.2, "lengths_Å": {"Al112–O127": 1.75, "C114–O127": 1.43, "H129–O128": 0.97, "Al112–C114": 2.89, "O127–O128": 2.77, "O127–H129": 2.93}, "bonded_neighbours_Å": {"Al112": "O98 1.72, O127 1.75, O128 1.92, C121 1.95", "C114": "H118 1.10, H119 1.10, O127 1.43, C113 1.51", "O127": "C114 1.43, Al112 1.75", "O128": "H129 0.97, H130 0.98, Al112 1.92", "H129": "O128 0.97"}, "bader_charges_e": {"Al112": 2.42, "C114": 0.51, "O127": -1.37, "O128": -1.42, "H129": 0.69}, "gap_eV": {"r²SCAN+rVV10": 4.86, "HSE06-D3(BJ)": 5.7}, "dipole_e_Å": 0.15, "other_bonds_since_the_reactants": "Al112–O128 formed, and O104–Al112 parted"}, {"state": "the surface after the step", "is": "a minimum", "lengths_Å": {"Al112–O127": 1.74, "C114–O127": 1.42, "Al112–C114": 2.87}, "bonded_neighbours_Å": {"Al112": "O98 1.73, O127 1.74, O104 1.98, C121 1.95", "C114": "H118 1.10, H119 1.10, O127 1.42, C113 1.51", "O127": "C114 1.42, Al112 1.74"}, "bader_charges_e": {"Al112": 2.41, "C114": 0.56, "O127": -1.37}, "gap_eV": {"r²SCAN+rVV10": 4.83, "HSE06-D3(BJ)": 5.71}, "band_edges_from_the_vacuum_eV": {"r²SCAN+rVV10": {"highest_filled": -6.36, "lowest_empty": -1.53}, "HSE06-D3(BJ)": {"highest_filled": -7.05, "lowest_empty": -1.34}}, "dipole_e_Å": -0.02}, {"state": "the leaving gas", "is": "a molecule of H₂O", "lengths_Å": {"H129–O128": 0.96}, "stiff_vibrations_per_cm": [1636, 3782, 3885], "bonded_neighbours_Å": {"O128": "H130 0.96, H129 0.96", "H129": "O128 0.96"}, "bader_charges_e": {"O128": -1.25, "H129": 0.63}, "homo_lumo_gap_eV": {"r²SCAN+rVV10": 7.19, "HSE06-D3(BJ)": 7.96}}]}, "structures": {"about": "Positions in Å of the reacting groups and the atoms that hold them, with the vacuum along +z. The slab is periodic in its plane, so two bonded atoms may be printed a cell apart. The minima and saddles are r²SCAN+rVV10's.", "the path's start": "O98 1.32 11.30 13.84; Al112 1.28 11.64 15.53; C113 3.64 12.22 17.20; C114 2.69 12.87 16.19; H118 2.24 13.76 16.66; H119 3.28 13.22 15.33; C121 0.50 10.18 16.59; O127 -0.17 12.97 15.62; O128 -1.47 12.37 15.29; H129 -0.04 13.69 14.94; H130 -1.52 11.72 16.01", "saddle 1": "O98 1.25 11.26 13.84; Al112 1.06 11.44 15.53; C113 3.37 11.72 17.16; C114 2.60 12.66 16.25; H118 2.38 13.61 16.74; H119 3.09 12.82 15.28; C121 0.45 9.87 16.52; O127 0.15 12.96 15.93; O128 -1.59 12.92 15.63; H129 0.36 13.69 15.29; H130 -1.81 13.11 16.55", "saddle 2": "O98 1.15 11.22 13.87; Al112 0.64 11.20 15.50; C113 3.74 12.38 17.15; C114 2.71 13.11 16.32; H118 2.59 14.15 16.65; H119 2.99 13.13 15.27; C121 0.08 9.53 16.30; O127 1.43 12.47 16.46; O128 -0.76 12.58 15.73; H129 0.17 12.96 16.22; H130 -1.40 12.36 16.42", "the path's end": "O98 1.27 11.21 13.80; Al112 0.97 11.61 15.45; C113 3.56 12.45 17.20; C114 2.96 13.52 16.32; H118 2.86 14.46 16.87; H119 3.61 13.70 15.45; C121 0.86 10.10 16.68; O127 1.66 13.16 15.85; O128 -0.83 12.17 15.14; H129 -1.26 12.92 15.59; H130 -1.09 12.24 14.20"}, "notes_on_the_results": {"doubts": ["The single point of saddle 1 has a force of 0.41 eV/Å, where the run that made its structure had 0.02. That run had no spin, and the single point has moments."]}, "run_times": ["search for the lowest product with the learned potential PET-MAD and D3(BJ), 2 runs (130 to 134 atoms): 461 to 576 s each on 16 vCPUs (AMD EPYC).", "first guesses at the step's saddles with the learned potential PET-MAD and D3(BJ), 2 runs (130 to 134 atoms): 420 to 790 s each on 16 vCPUs (AMD EPYC).", "relaxations with a learned potential, and not DFT, 3 runs (126 to 130 atoms): 34 to 65 s each on one shared H100.", "checks of the proposed structures with the learned potential PET-MAD and D3(BJ), 3 runs (130 to 134 atoms): 45 to 866 s each on 8 vCPUs (AMD EPYC, Intel Xeon).", "search for the step's paths with the learned potential PET-MAD and D3(BJ) (130 atoms): 23,694 s on 16 vCPUs (AMD EPYC).", "searches for saddles and their ends with a learned potential, and not DFT, 3 runs (130 atoms): 56 to 885 s each on one shared H100.", "single points of a molecule or a capped cluster in HSE06-D3(BJ), ωB97M-V, r²SCAN+rVV10, in a triple-zeta basis, in PySCF, 7 runs (3 to 24 atoms): 9 to 184 s each on 8 vCPUs (AMD EPYC).", "CCSD(T) of a molecule or a capped cluster in a triple-zeta basis, with MP2 in a quadruple-zeta one, in PySCF, 5 runs (20 to 24 atoms): 276 to 1,150 s each on 16 vCPUs (AMD EPYC, Intel Xeon).", "CCSD(T) of a molecule or a capped cluster in a triple-zeta basis, with MP2 in a quadruple-zeta one, in PySCF, 2 runs (3 to 4 atoms): 6 to 10 s each on 8 vCPUs (AMD EPYC)."]}